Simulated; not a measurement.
{"formula": "LaPdSi2", "space_group": "Cmcm", "property": "Bader charges", "method": {"name": "r²SCAN, with Bader's analysis of the density", "program": "our DFT code", "known_error": "In our tests on over 100 crystals, our DFT code's and VASP's mean charges of an element differed by 0.01 e in the median, and by about 0.3 e at most, in perchlorates, where our DFT code's match a calculation with all the electrons."}, "notes": ["Sites are numbered by element in the order of the structure's list, and are given only where an element's atoms differ by 0.05 e or more.", "A Bader charge is not an oxidation state: in a salt it's usually smaller, and in an alloy it also counts how the atoms share the space.", "Our own script averages the atoms' charges, and gives any maximum of the density on a bond between two like atoms of a non-metal or metalloid to those atoms.", "Electrons between the atoms, as in an electride, count as an atom's unless the density has a maximum there."], "values": {"mean_charges_e": {"La": 1.53, "Pd": -1.16, "Si": -0.19}, "charges_of_unlike_sites_e": {"Si1": -0.66, "Si2": 0.29}, "mean_basin_volumes_Å3": {"La": 21.5, "Pd": 20.4, "Si": 18.5}}, "structure": {"cell": {"a": 4.344, "b": 17.101, "c": 4.243}, "sites": [["La", "4c", 0, 0.1055, 0.25], ["Pd", "4c", 0, 0.3199, 0.25], ["Si", "4c", 0, 0.464, 0.25], ["Si", "4c", 0, 0.7506, 0.25]], "relaxed_in": "r²SCAN", "starting_structure": "a calculated one from the Alexandria database"}, "ground_state": {"method": "r²SCAN", "program": "our DFT code", "energy_above_hull_meV_per_atom": 16, "magnetic_order": "none"}, "run_times": {"this_property": ["Our DFT code, r²SCAN single point with Bader charges (8 atoms, 512 k-points): 24 s on 4 vCPUs (AMD EPYC)."]}}